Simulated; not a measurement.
{"formula": "C24H24MnN6O10", "space_group": "P-1", "property": "band gap", "method": {"name": "HSE06, without phonons or spin–orbit coupling", "program": "dft", "known_error": "In our tests on eight chalcogenides of divalent manganese, HSE06 missed the measured gap by 0.3 eV on average, and was about 1 eV too narrow in the one oxide."}, "notes": ["The least direct gap is taken within one spin.", "Excitations within a partly filled d shell can absorb light far below this gap.", "Coordinates of k are in the reciprocal axes of the conventional cell.", "The remaining notes are on the crystal's structure and ground state.", "r²SCAN+rVV10 can choose the wrong magnetic order, or give one to a crystal that really has none."], "caution": "The crystal's structure or ground state is in some doubt; see the notes after the results.", "structure": {"cell": {"a": 7.311, "b": 8.94, "c": 10.068, "alpha": 74.75, "beta": 71.91, "gamma": 81.34}, "sites": [["N", "2i", 0.0759, 0.848, 0.8467], ["N", "2i", 0.2304, 0.5439, 0.5696], ["N", "2i", 0.3452, 0.1953, 0.8229], ["H", "2i", 0.0469, 0.0251, 0.674], ["H", "2i", 0.1146, 0.6547, 1.0031], ["H", "2i", 0.1317, 0.8586, 0.4996], ["H", "2i", 0.164, 0.7886, 0.2071], ["H", "2i", 0.2019, 0.4718, 0.8434], ["H", "2i", 0.2924, 0.4402, 0.6134], ["H", "2i", 0.2854, 0.5795, 0.16], ["H", "2i", 0.2828, 0.2496, 0.5568], ["H", "2i", 0.3349, 0.8788, 0.094], ["H", "2i", 0.3963, 0.3676, 0.03], ["H", "2i", 0.3985, 0.0415, 0.4266], ["H", "2i", 0.4523, 0.0989, 0.1634], ["Mn", "1a", 0, 0, 0], ["C", "2i", 0.0815, 0.9012, 0.708], ["C", "2i", 0.1196, 0.6954, 0.8908], ["C", "2i", 0.1291, 0.8086, 0.6099], ["C", "2i", 0.1688, 0.5938, 0.8015], ["C", "2i", 0.1749, 0.6495, 0.6567], ["C", "2i", 0.2055, 0.5628, 0.4369], ["C", "2i", 0.279, 0.4304, 0.3662], ["C", "2i", 0.3094, 0.4612, 0.2178], ["C", "2i", 0.3121, 0.2781, 0.4412], ["C", "2i", 0.3718, 0.3426, 0.1454], ["C", "2i", 0.3754, 0.1598, 0.3678], ["C", "2i", 0.4049, 0.1913, 0.2203], ["O", "2i", 0.1242, 0.6821, 0.3801], ["O", "2i", 0.1734, 0.1834, 0.8252], ["O", "2i", 0.2025, 0.8557, 0.1101], ["O", "2i", 0.4082, 0.1148, 0.9231], ["O", "2i", 0.4466, 0.2877, 0.7216]], "relaxed_in": "r²SCAN+rVV10", "starting_structure": "a measured one from the Crystallography Open Database"}, "values": {"band_gap_eV": 3.32, "gap_type": "between opposite spins", "valence_top_at": "Γ", "conduction_bottom_at": "zone-boundary point k = (0.5, 0, 0)", "least_direct_gap_eV": 3.41, "least_direct_gap_at": "zone-boundary point k = (0.5, 0, 0)"}, "ground_state": {"method": "r²SCAN+rVV10", "program": "dft", "energy_above_hull_meV_per_atom": 302, "band_gap_eV": 1.65, "magnetic_order": "ferromagnetic", "kind_of_order_is_decided_in_this_method": false}, "notes_on_the_results": {"notes": ["The valence top is in the majority spin, and the conduction bottom in the other.", "The remaining notes are on the crystal's structure and ground state.", "Its volume ends 6% smaller than in the measured structure from which it began. The calculation leaves out thermal and zero-point expansion.", "The magnetic order is undecided, since the lowest states are too close to rank with confidence. The spins lie 7.3 Å or more apart and hardly couple, so they would be paramagnetic at all but the lowest temperatures."]}, "run_times": {"this_property": ["HSE06 single point with band energies (65 atoms, 12 k-points, bands at 7 k-points, spin-polarised): 77 s on 32 vCPUs (Intel Xeon)."]}}